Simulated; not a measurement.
{"formula": "BiMg2O4", "space_group": "Fd-3m", "property": "phonon spectrum", "method": {"name": "harmonic phonons by finite displacements in r²SCAN", "program": "The DFT code for the forces and phonopy 4.13 for the interpolation, with our own scripts for the force constants and sums", "known_error": "In our tests on crystals that r²SCAN makes magnetic metals, the highest optical frequency at Γ, without any longitudinal shift, was typically 4% from the measured one and at worst 19% (12 crystals), but it gave a stable ferromagnet (hcp Co) a large imaginary mode in two programs."}, "notes": ["The force constants are from frozen waves at 5 distinct wavevectors, on a superlattice that is at least 12 Å across.", "Its magnetic state has less symmetry than its space group, as has any distortion that comes with it, which can split modes, and where it makes two kinds of one named point, the softer is listed.", "The electrons are smeared by 0.15 eV, which weakens any anomaly that comes from the Fermi surface.", "The sums over the modes are given whether or not the crystal survives to each temperature, and leave out anharmonicity, thermal expansion, the electrons' part and the spins' part.", "The k-points can move a metal's low modes far: in our tests a denser mesh raised one by half in one metal, and made a large imaginary one real in another.", "The spectrum is that of this magnetic state, and weak moments that the real metal lacks could hide an instability.", "An instability that the Fermi surface causes between the calculated wavevectors could be missed, as could a weak one to a uniform strain.", "The Debye temperature is that of a Debye spectrum with the same mean frequency, and can lie far from the usual one, which rests on the sound waves.", "The dispersion's lines are in the reciprocal axes of the conventional cell, and run from Γ up to the wave that doubles the primitive cell. A point with * is interpolated, which is least sure for the lowest branches, and can make a real mode imaginary. The moments make some equivalent directions unlike. Each line is only one of those, and its indices don't say which.", "The vibrations are calculated without spin–orbit coupling, which can shift them with such heavy atoms.", "The remaining notes are on the crystal's structure and ground state.", "Without a U, r²SCAN can turn an insulating oxide or halide with moments into a metal.", "r²SCAN can give a metal moments that are too large, or that the real one lacks, and can choose the wrong order."], "caution": "Some of these results are doubtful; see the notes after them.", "values": {"has_imaginary_modes": false, "highest_frequency_cm-1": 625, "optical_frequencies_at_gamma_cm-1": [97, 98, 101, 126, 126, 143, 215, 215, 215, 281, 282, 282, 289, 296, 316, 316, 368, 368, 368, 370, 370, 374, 400, 400, 402, 420, 421, 427, 429, 438, 442, 458, 459, 459, 459, 467, 470, 586, 625], "frequencies_at_zone_boundary_cm-1": {"L": [68, 69, 72, 74, 102, 130, 159, 162, 206, 247, 249, 256, 259, 267, 269, 301, 303, 309, 343, 344, 352, 353, 353, 361, 364, 386, 389, 399, 410, 414, 416, 416, 416, 450, 473, 476, 477, 484, 492, 493, 578, 609], "X": [74, 74, 85, 85, 117, 117, 154, 154, 264, 264, 264, 264, 269, 269, 286, 286, 305, 305, 325, 325, 344, 344, 353, 353, 370, 370, 396, 396, 405, 405, 408, 408, 440, 440, 473, 473, 496, 496, 503, 503, 590, 590]}, "dispersion_cm-1": {"(ζ, 0, 0)": {"ζ = 0": [0, 0, 0, 97, 98, 101, 126, 126, 143, 215, 215, 215, 281, 282, 282, 289, 296, 316, 316, 368, 368, 368, 370, 370, 374, 400, 400, 402, 420, 421, 427, 429, 438, 442, 458, 459, 459, 459, 467, 470, 586, 625], "ζ = 1/2*": [52, 52, 85, 85, 88, 103, 152, 152, 188, 224, 224, 235, 279, 294, 297, 297, 310, 318, 319, 339, 340, 360, 360, 373, 374, 378, 391, 391, 413, 415, 419, 420, 427, 447, 454, 464, 464, 478, 485, 485, 579, 611], "ζ = 1": [75, 75, 84, 85, 117, 117, 155, 155, 262, 262, 263, 263, 268, 269, 286, 286, 303, 303, 325, 326, 344, 344, 357, 358, 372, 373, 396, 396, 403, 403, 408, 408, 419, 422, 464, 466, 471, 471, 499, 499, 589, 589]}, "(ζ, ζ, 0)": {"ζ = 0": [0, 0, 0, 97, 98, 101, 126, 126, 143, 215, 215, 215, 281, 282, 282, 289, 296, 316, 316, 368, 368, 368, 370, 370, 374, 400, 400, 402, 420, 421, 427, 429, 438, 442, 458, 459, 459, 459, 467, 470, 586, 625], "ζ = 1/2*": [52, 80, 86, 88, 97, 116, 163, 171, 205, 214, 228, 260, 274, 282, 297, 305, 308, 322, 324, 326, 337, 351, 352, 366, 374, 379, 396, 399, 399, 412, 413, 419, 434, 437, 466, 472, 481, 488, 489, 501, 578, 607], "ζ = 1": [74, 74, 85, 85, 117, 117, 154, 154, 264, 264, 264, 264, 269, 269, 286, 286, 305, 305, 325, 325, 344, 344, 353, 353, 370, 370, 396, 396, 405, 405, 408, 408, 440, 440, 473, 473, 496, 496, 503, 503, 590, 590]}, "(ζ, ζ, ζ)": {"ζ = 0": [0, 0, 0, 97, 98, 101, 126, 126, 143, 215, 215, 215, 281, 282, 282, 289, 296, 316, 316, 368, 368, 368, 370, 370, 374, 400, 400, 402, 420, 421, 427, 429, 438, 442, 458, 459, 459, 459, 467, 470, 586, 625], "ζ = 1/4*": [39, 40, 87, 88, 91, 100, 144, 151, 178, 210, 229, 230, 275, 278, 294, 307, 310, 318, 319, 335, 358, 359, 362, 368, 369, 394, 396, 401, 407, 418, 423, 423, 426, 445, 466, 467, 470, 473, 477, 492, 582, 617], "ζ = 1/2": [68, 69, 72, 74, 102, 130, 159, 162, 206, 247, 249, 256, 259, 267, 269, 301, 303, 309, 343, 344, 352, 353, 353, 361, 364, 386, 389, 399, 410, 414, 416, 416, 416, 450, 473, 476, 477, 484, 492, 493, 578, 609]}}, "density_of_states": {"bin_width_cm-1": 40, "percent_of_modes": [0, 4, 9, 2, 4, 5, 6, 12, 11, 13, 12, 8, 8, 0, 3, 2]}, "mean_frequency_cm-1": 327, "mean_frequency_by_element_cm-1": {"Bi": 126, "Mg": 318, "O": 382}, "debye_temperature_of_the_mean_frequency_K": 628, "widest_gap_cm-1": 71, "branch_groups": [{"branches": 40, "range_cm-1": [0, 507], "kinetic_energy_percent": {"O": 55, "Mg": 30, "Bi": 15}}, {"branches": 2, "range_cm-1": [578, 625], "kinetic_energy_percent": {"O": 95}}], "zero_point_energy_meV_per_atom": 60.9, "vibrational_free_energy_meV_per_atom": {"50 K": 61, "100 K": 59, "200 K": 50, "298 K": 34, "600 K": -54, "1000 K": -227}, "vibrational_entropy_J_per_K_mol_atoms": {"50 K": 1.4, "100 K": 4.6, "200 K": 12.5, "298 K": 19.7, "600 K": 35.1, "1000 K": 47.4}, "isochoric_heat_capacity_J_per_K_mol_atoms": {"50 K": 2.7, "100 K": 7.3, "200 K": 15.9, "298 K": 19.9, "600 K": 23.5, "1000 K": 24.4}, "isochoric_specific_heat_at_298_K_J_per_g_K": 0.434, "mean_on_site_force_constant_N_per_m": {"Bi": 336, "Mg": 157, "O": 150}, "rms_displacement_along_one_axis_at_298_K_Å": {"Bi": 0.072, "Mg": 0.079, "O": 0.086}, "rms_displacement_along_one_axis_at_0_K_Å": {"Bi": 0.03, "Mg": 0.05, "O": 0.057}}, "structure": {"origin_choice": 2, "cell": {"a": 8.837}, "sites": [["Bi", "8a", 0.125, 0.125, 0.125], ["Mg", "16d", 0.5, 0.5, 0.5], ["O", "32e", 0.2637, 0.2637, 0.2637]], "relaxed_in": "r²SCAN", "starting_structure": "a calculated one from the Open Quantum Materials Database"}, "ground_state": {"method": "r²SCAN", "program": "dft", "energy_above_hull_meV_per_atom": 59, "magnetic_order": "antiferromagnetic"}, "notes_on_the_results": {"notes": ["The zone's boundary is listed only where a wave doubles the cell. The softest mode there has 72% of its kinetic energy on Bi, 17% on O and 10% on Mg, and moves the atoms mostly across the wavevector.", "It's calculated as a metal, without LO–TO splitting, so if the real crystal has a gap, the top of each band of modes may be too low.", "The forces are those of its calculated antiferromagnetic order at 0 K.", "The remaining notes are on the crystal's structure and ground state.", "By the formula's charges, its Bi has a partly filled s shell, so in the real crystal those ions may split into two valences, and have no moments. In our tests the lowest forms of BaBiO₃, SrBiO₃ and BiO₂ had two Bi sites and no moments."]}, "run_times": {"this_property": ["r²SCAN single point (28 atoms, 256 k-points, spin-polarised): 2.6 min on 4 vCPUs (Intel Xeon Platinum 8488C).", "r²SCAN single point, 56 runs (spin-polarised): from 40 s (28 atoms, 256 k-points) to 10 min (56 atoms, 128 k-points) on 16 vCPUs, summing to 2.7 h.", "r²SCAN single point, 9 runs (spin-polarised): from 5 s (28 atoms, 256 k-points) to 8 s (56 atoms, 128 k-points) on one H100 GPU, summing to 67 s.", "phonopy, phonon spectrum and thermal properties from given force constants (14 atoms): 2 s on 4 vCPUs (AMD EPYC).", "phonopy, phonon density of states from given force constants (14 atoms): 2 s on 4 vCPUs (AMD EPYC).", "phonopy, phonon dispersion from given force constants (14 atoms): 1 s on 4 vCPUs (AMD EPYC).", "Together these used 43 vCPU-hours and 67 s of an H100."]}}